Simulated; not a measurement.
{"formula": "MnPdSb", "space_group": "F-43m", "property": "orbital make-up of the electronic states", "method": {"name": "r²SCAN, with Löwdin's projections of the states", "program": "our DFT code", "known_error": "In our tests on 61 crystals, our DFT code and VASP agreed within 0.05 eV on a centre and 1 point on a share nine times in ten, but another choice of orbitals often changes a share by 10 to 60% of itself, and typically moves a centre by 0.1 eV, or by 0.3 for an early metal's d and 0.7 for a metal's p."}, "notes": ["Our DFT code projects the states on free atoms' orbitals, made orthogonal by Löwdin's method, and our own script averages over energy, so counts and shares are approximate.", "A shell's centre is the mean energy of the middle 80% of its filled states, over all its element's atoms, and its marks are the means around their 10% and 90% points. Its count includes its share of the bonds, so a formally empty shell has one too.", "Energies are from the Fermi level, and states are counted down to −12 eV, or −17 for Sb 5s and Sb 5p. A shell may have gaps between its marks, so its centre is a mean and needn't be a level. Weight in a distant band can pull a mark far out, and the centre too.", "Densities of states are of both spins, and are converged to about 5%, except beside narrow peaks and in dips. Those at the Fermi level are averaged over about 0.1 eV, so beside a steep edge they take in its tail.", "The rest of the states lies in shells that aren't named, such as most elements' outer s, or in no orbital, as between the atoms. Most metals' empty p shells aren't projected on, so their neighbours' counts and shares take in part of that weight.", "These states are calculated without spin–orbit coupling, which would split Sb 5p.", "The remaining notes are on the crystal's structure and ground state.", "r²SCAN can give a metal moments that are too large, or that the real one lacks, and can choose the wrong order.", "r²SCAN's large moments on Mn made several metals' volumes over 5% too large in our tests."], "caution": "The crystal's structure or ground state is in some doubt; see the notes after the results.", "structure": {"cell": {"a": 6.206}, "sites": [["Mn", "4a", 0, 0, 0], ["Pd", "4c", 0.25, 0.25, 0.25], ["Sb", "4b", 0.5, 0.5, 0.5]], "relaxed_in": "r²SCAN", "starting_structure": "a calculated one from the Alexandria database"}, "values": {"filled_shells": {"Mn 3d": {"electrons_per_atom": 5.5, "centre_eV": -3.27, "lower_mark_eV": -4.7, "upper_mark_eV": -1.6}, "Pd 4d": {"electrons_per_atom": 9.4, "centre_eV": -3.75, "lower_mark_eV": -5.2, "upper_mark_eV": -1.9}, "Sb 5s": {"electrons_per_atom": 1.7, "centre_eV": -9.77, "lower_mark_eV": -10.8, "upper_mark_eV": -3.9}, "Sb 5p": {"electrons_per_atom": 3.8, "centre_eV": -3.39, "lower_mark_eV": -5.7, "upper_mark_eV": -0.7}}, "states_at_the_fermi_level_per_eV_per_atom": 0.3, "mean_states_per_eV_per_atom_in_ranges_from_the_fermi_level": {"−1.5 to 0 eV": 0.52, "−0.3 to 0 eV": 0.33, "0 to 0.3 eV": 0.27, "0 to 1.5 eV": 0.24}, "shares_at_the_fermi_level_percent": {"Sb 5p": 44, "Mn 3d": 21, "Pd 4d": 17, "Sb 5s": 4, "the rest": 14}, "states_at_the_fermi_level_per_eV_per_atom_of_its_element": {"Mn 3d": 0.19, "Pd 4d": 0.15, "Sb 5s": 0.036, "Sb 5p": 0.39}}, "ground_state": {"method": "r²SCAN", "program": "our DFT code", "energy_above_hull_meV_per_atom": 0, "magnetic_order": "ferromagnetic"}, "notes_on_the_results": {"notes": ["Within 1.5 eV of the Fermi level the density of states, per eV and atom and averaged over about 0.1 eV, is highest (0.69) at the lower end of that range. Within 1.5 eV of the Fermi level it is lowest (0.16) at +0.90 eV.", "The remaining notes are on the crystal's structure and ground state.", "Learned potentials relaxed some other structures of this formula and put them higher, and DFT didn't calculate them, so one may still be lower."]}, "run_times": {"this_property": ["Our DFT code, r²SCAN single point with density of states (3 atoms, 10×10×10 k-mesh, 18×18×18 k-mesh for the density of states, spin-polarised): 44 s on 4 vCPUs (AMD EPYC)."]}}